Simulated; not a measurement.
{"formula": "Mn6Ga5Al", "space_group": "Cmmm", "property": "plasma frequency and Fermi velocity", "method": {"name": "r²SCAN", "program": "The DFT code and BoltzTraP2 26.3.1", "known_error": "In our tests on 28 metals, its plasma frequencies missed the measured ones by 13% in the median and were mostly too high, most of all in the magnets Fe and FeSn, at 1.7 and 2.6 times the measured."}, "notes": ["BoltzTraP2 interpolated the bands from 1367 irreducible k-points. The sums over the Fermi surface are at 300 K, without spin–orbit coupling. The plasma frequency is Drude's, unscreened. All electrons are taken to have one mean free path λ, which isn't calculated. Correlations that make electrons heavier are left out.", "These are the figures of the magnetic order that is given, and can change much with that order.", "The remaining notes are on the crystal's structure and ground state.", "r²SCAN can give a metal moments that are too large, or that the real one lacks, and can choose the wrong order.", "r²SCAN's large moments on Mn made several metals' volumes over 5% too large in our tests."], "caution": "The crystal's structure or ground state is in some doubt; see the notes after the results.", "values": {"plasma_frequency_eV": 3.5, "rms_fermi_velocity_1e5_m_per_s": 4.45, "resistivity_times_mean_free_path_1e-16_ohm_m2": 19.5, "lowest_plasma_frequency_eV": 2.88, "highest_plasma_frequency_eV": 4.42, "resistivity_times_mean_free_path_along_best_axis_1e-16_ohm_m2": 12.5, "resistivity_times_mean_free_path_along_worst_axis_1e-16_ohm_m2": 28.7}, "structure": {"cell": {"a": 3.925, "b": 11.781, "c": 7.306}, "sites": [["Mn", "4k", 0, 0, 0.2488], ["Mn", "8n", 0, 0.333, 0.2502], ["Ga", "2b", 0.5, 0, 0], ["Ga", "4i", 0, 0.1666, 0], ["Ga", "4j", 0, 0.1647, 0.5], ["Al", "2c", 0.5, 0, 0.5]], "relaxed_in": "r²SCAN", "starting_structure": "a calculated one from the Alexandria database"}, "ground_state": {"method": "r²SCAN", "program": "dft", "energy_above_hull_meV_per_atom": 0, "magnetic_order": "antiferromagnetic"}, "notes_on_the_results": {"notes": ["The plasma frequency is 4.42 eV along c, 2.99 along a and 2.88 along b, with a root mean square of 3.50.", "The resistivity times λ is 12.5 × 10⁻¹⁶ Ω m² along c, 25.7 along a and 28.7 along b, with a harmonic mean of 19.5.", "The remaining notes are on the crystal's structure and ground state.", "Against the structure on which the magnetic orders were first compared, the lowest one's relaxation strains the crystal by up to 3.4%."]}, "run_times": {"this_property": ["r²SCAN single point with band energies, 8 runs (12 atoms, 540 k-points, spin-polarised): from 35 s (bands at 88 k-points) to 86 s (bands at 683 k-points) on 16 vCPUs (AMD EPYC), summing to 7.8 min.", "BoltzTraP2, band interpolation and Boltzmann transport, 4 runs (12 atoms, 16 bands): from 6 s (88 irreducible k-points) to 16 s (1,367 irreducible k-points) on 4 vCPUs (Intel Xeon), summing to 36 s.", "Together these used 2.1 vCPU-hours."]}}